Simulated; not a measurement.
{"formula": "Ti4O", "space_group": "Pmmm", "property": "relaxed structure and formation energy", "method": {"name": "r²SCAN", "program": "dft", "known_error": "On compounds other than oxides and halides in our tests, it missed measured formation enthalpies by 0.06 eV per atom and volumes by 1.6% on average. Its competing phases and elements may have used one too. Put on one zero, their energies agreed within 0.13 meV per atom in nine of ten, but about one magnetic run in fifty ended in another state."}, "notes": ["A learned potential took the relaxation's first steps, and DFT finished it. No distortion of lower symmetry was looked for, except any that an order of spins or orbitals brings, so the crystal may be unstable against one.", "The hull is built from a list of measured and predicted phases of these elements, in the same method. Most of those were relaxed by a learned potential and then loosely by DFT, which in a few left the potential's cell as it was.", "In our tests the cohesive energies of 22 transition metals missed by 0.4 eV per atom on average, and a compound carries its elements' errors in proportion.", "The states at the Fermi level are averaged over about 0.1 eV.", "A label such as Ti1 counts that element's sites, in the structure's order.", "The formation energy is relative to ω-Ti (lower in r²SCAN than its usual form) and O₂ molecules."], "caution": "Some of these results are doubtful; see the notes after them.", "values": {"formation_energy_eV_per_atom": -1.214, "energy_above_hull_meV_per_atom": 16, "cohesive_energy_eV_per_atom": 5.53, "band_gap_eV": 0.0, "states_at_fermi_level_per_eV_per_atom": 0.66, "unenhanced_sommerfeld_coefficient_mJ_per_K2_per_mol_of_atoms": 1.56, "density_g_per_cm3": 4.88, "volume_Å3_per_atom": 14.11, "magnetic_order": "none", "dimensions_of_bonding": 3, "is_polar": false, "nearest_neighbours_Å": {"Ti–O": 2.04, "Ti–Ti": 2.55}, "neighbours": {"Ti1, Ti2 and Ti3": "2 O at 2.23 Å (180° apart) and 14 Ti at 2.89 to 3.06 Å", "Ti4": "14 Ti (2 at 2.89, 8 at 3.01 and 4 at 3.04 Å)", "Ti5": "1 O at 2.04 Å and 11 Ti at 2.55 to 3.06 Å", "Ti6": "2 O at 2.04 Å (90° apart) and 11 Ti (2 at 2.55 and 9 at 2.88 to 3.04 Å)", "O1, O2 and O3": "6 Ti at 2.04 to 2.23 Å [OTi₆ octahedron]"}, "lowest_mixture_of_other_formulas": [{"formula": "Ti3O", "space_group": "Cmmm", "share_of_atoms": 0.533, "formation_energy_eV_per_atom": -1.531, "structure_is_from": "our own calculations"}, {"formula": "Ti6O", "space_group": "P-31c", "share_of_atoms": 0.467, "formation_energy_eV_per_atom": -0.886, "structure_is_from": "the Materials Project"}], "energy_above_that_mixture_meV_per_atom": 16}, "structure": {"cell": {"a": 4.453, "b": 5.782, "c": 8.222}, "sites": [["Ti", "1a", 0, 0, 0], ["Ti", "1d", 0.5, 0, 0.5], ["Ti", "1e", 0, 0.5, 0], ["Ti", "1h", 0.5, 0.5, 0.5], ["Ti", "4u", 0, 0.2522, 0.3269], ["Ti", "4v", 0.5, 0.2507, 0.175], ["O", "1b", 0.5, 0, 0], ["O", "1c", 0, 0, 0.5], ["O", "1f", 0.5, 0.5, 0]], "relaxed_in": "r²SCAN", "before_relaxation": {"source": "a calculated one from the Open Quantum Materials Database", "space_group": "Pmmm", "cell": {"a": 4.399, "b": 5.771, "c": 8.232}, "sites": [["Ti", "1a", 0, 0, 0], ["Ti", "1d", 0.5, 0, 0.5], ["Ti", "1e", 0, 0.5, 0], ["Ti", "1h", 0.5, 0.5, 0.5], ["Ti", "4u", 0, 0.2527, 0.3234], ["Ti", "4v", 0.5, 0.2512, 0.1789], ["O", "1b", 0.5, 0, 0], ["O", "1c", 0, 0, 0.5], ["O", "1f", 0.5, 0.5, 0]]}}, "notes_on_the_results": {"notes": ["Another structure of this formula, one built by analogy with a form of Zr₄O, in space group R-3, lies 9 meV per atom below the crystal. That structure has a formation energy of −1.223 eV per atom and 14.3 Å³ per atom, and is listed with 15 atoms in its primitive cell. On its own mesh of k-points, that structure's gap is zero in r²SCAN.", "The Ti₃O in the mixture lies 6 meV per atom below a measured form, which is in space group P-31c (COD 1529954).", "Weak moments appear on a coarse mesh of k-points, but not on the finest."]}, "run_times": {"relaxation_and_ground_state": ["The learned potential PET-MAD, first guess at the structure, which DFT may not use (15 atoms): 12 s on 4 vCPUs (Intel Xeon).", "r²SCAN single point, 10 runs (15 atoms): from 18 s (144 k-points, light settings) to 61 s (144 k-points, spin-polarised, light settings) on 4 vCPUs (AMD EPYC), summing to 6.4 min.", "r²SCAN single point, 4 runs (spin-polarised): from 15 s (15 atoms, 144 k-points, light settings) to 31 s (30 atoms, 72 k-points, light settings) on 16 vCPUs (AMD EPYC), summing to 98 s.", "r²SCAN relaxation, 3 runs (15 atoms): from 20 s (420 k-points, 4 steps) to 47 s (180 k-points, spin-polarised, 5 steps) on 16 vCPUs (AMD EPYC), summing to 1.9 min.", "r²SCAN single point with band energies (15 atoms, 210 k-points, bands at 180 k-points): 14 s on 16 vCPUs (AMD EPYC).", "Together these used 86 vCPU-minutes."]}}